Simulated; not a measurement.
{"formula": "BaGe(PO4)2", "space_group": "C2/m", "property": "surface energy and band edges", "of": {"face": "(1 0 0)", "termination": "O, with O at 0.70 Å and P at 1.11 Å beneath it as cut"}, "method": {"name": "r²SCAN on a slab, with HSE06 for the band edges that are marked so", "program": "dft", "known_error": "In our tests on ten faces, ionisation energies were on average 0.4 eV off in HSE06 and 0.8 in r²SCAN, and up to 1.1 and 1.7 too low (MgO), and seven faces' affinities 0.3 and 0.4 eV off on average, and up to 0.9 and 1.2; the surface energy is untested."}, "notes": ["The band edges are the crystal's own, and leave out the face's states in the gap.", "The cut isn't flat, but goes round some atoms.", "The cut breaks 5.1 Ba–O (2.77 Å) and 5.1 Ge–O (1.83 Å) bonds per nm², for the two new faces together.", "The slab is bare and stoichiometric. A learned potential (PET-OMat) chose its cut and starting positions, from which r²SCAN relaxed it, with its middle held. A reconstruction may have been missed.", "The remaining notes are on the crystal's structure and ground state.", "The gap in r²SCAN is typically 20 to 30% too narrow, by our tests."], "caution": "Some of these results are doubtful; see the notes after them.", "structure": {"cell": {"a": 7.978, "b": 5.091, "c": 7.735, "beta": 95.07}, "sites": [["Ba", "2a", 0, 0, 0], ["Ge", "2c", 0, 0, 0.5], ["P", "4i", 0.3694, 0, 0.696], ["O", "4i", 0.2291, 0, 0.5493], ["O", "4i", 0.3174, 0, 0.8794], ["O", "8j", 0.0189, 0.253, 0.3244]], "relaxed_in": "r²SCAN", "starting_structure": "a measured one from the Crystallography Open Database", "slab": {"atoms": 60, "thickness_A": 19.9, "surface_cell": {"a": 5.09, "b": 7.74, "gamma": 90.0}}}, "values": {"surface_energy_J_per_m2": 0.91, "ionisation_energy_eV": 9.2, "electron_affinity_eV": 3.86, "ionisation_energy_hse06_eV": 10.08, "electron_affinity_hse06_eV": 3.53, "gap_at_face_eV": 3.34, "filled_surface_states_above_valence_top_eV": 1.25, "empty_surface_states_below_conduction_bottom_eV": 0.75, "tensile_surface_stress_averaged_over_directions_N_per_m": 1.1, "outer_atoms_move_out_from_slab_middle_A": {"O": 0.11}}, "ground_state": {"method": "r²SCAN", "program": "dft", "energy_above_hull_meV_per_atom": 0, "magnetic_order": "none"}, "notes_on_the_results": {"notes": ["The face's states suggest that broken Ge–O bonds are left dangling, and a face that rebonds can have a far lower energy and other band edges."]}, "run_times": {"this_property": ["The learned potential PET-OMat, first guess at the structure, which DFT may not use (12 atoms): 9 s on 4 vCPUs (AMD EPYC).", "The learned potential PET-OMat, screening and relaxations of candidate slabs, 3 runs (at most 128 atoms): from 82 s (1 face) to 12 min (12 faces) on 16 vCPUs, summing to 16 min.", "r²SCAN relaxation in a fixed cell, 5 runs (cell with vacuum): from 23 s (36 atoms, 12 k-points, 8 steps) to 66 s (48 atoms, 8 k-points, 6 steps) on 16 vCPUs, summing to 3.5 min.", "r²SCAN relaxation in a fixed cell (48 atoms, 12 k-points, cell with vacuum, 5 steps): 49 s on 4 vCPUs (Intel Xeon 6975P-C).", "r²SCAN single point, 7 runs: from 7 s (12 atoms, 84 k-points) to 84 s (48 atoms, 6 k-points, cell with vacuum) on 4 vCPUs, summing to 4.9 min.", "r²SCAN single point, 5 runs (cell with vacuum): from 12 s (48 atoms, 6 k-points) to 29 s (72 atoms, 10 k-points) on 16 vCPUs (AMD EPYC), summing to 1.7 min.", "r²SCAN single point with band energies, 3 runs (bands at 22 k-points, cell with vacuum): from 45 s (60 atoms, 12 k-points) to 96 s (72 atoms, 10 k-points) on 16 vCPUs (AMD EPYC), summing to 3.2 min.", "r²SCAN single point with band energies, 2 runs (12 atoms, bands at 1 k-point): 8 s (36 k-points) and 20 s (48 k-points) on 4 vCPUs.", "HSE06 single point with band energies (12 atoms, 36 k-points, bands at 2 k-points): 14 s on 16 vCPUs (AMD EPYC).", "HSE06 single point, 3 runs (6 k-points, cell with vacuum): from 4.0 min (36 atoms) to 22 min (48 atoms) on 16 vCPUs (AMD EPYC), summing to 36 min.", "Together these used 17 vCPU-hours.", "These runs were for 3 cuts of its faces together."]}}